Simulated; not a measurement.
{"formula": "K2CuPt2O6", "space_group": "C2/m", "property": "relaxed structure and formation energy", "method": {"name": "r²SCAN", "program": "our DFT code", "known_error": "On oxides and halides in our tests, it missed measured formation enthalpies by 0.07 eV per atom and volumes by 1% on average. Its competing phases and elements may have used any of our builds. Put on one zero, their energies agreed within 0.13 meV per atom in nine of ten, but about one magnetic run in fifty ended in another state."}, "notes": ["A learned potential took the relaxation's first steps, and DFT finished it. No distortion of lower symmetry was looked for, except any that an order of spins or orbitals brings, so the crystal may be unstable against one.", "The values with spin–orbit coupling rest on a further run, with no atom moved and the spins started along c. All the others leave it out. In our tests on six compounds, our DFT code and VASP differed by 0.01 eV per atom on average in the coupling's effect on the formation energy.", "The hull is built from a list of measured and predicted phases of these elements, in the same method. Most of those were relaxed by a learned potential and then loosely by DFT, which in a few left the potential's cell as it was.", "In our tests the cohesive energies of 22 transition metals missed by 0.4 eV per atom on average, and a compound carries its elements' errors in proportion.", "A label such as O1 counts that element's sites, in the structure's order.", "The formation energy is relative to bcc K, fcc Cu, fcc Pt and O₂ molecules.", "Our list of phases has no other structure of this formula, so none was compared.", "r²SCAN binds monovalent Cu in oxides too weakly against divalent Cu and the metal, by about 0.1 eV for each Cu atom in our test against measurement. So it makes Cu₂O unstable against CuO and Cu, though the real one is stable.", "Its gap is called direct or indirect in the zone of the magnetic cell, which is twice as large as the crystal's primitive cell and folds its bands.", "r²SCAN can choose the wrong magnetic order, or give one to a crystal that really has none."], "caution": "Some of these results are doubtful; see the notes after them.", "structure": {"cell": {"a": 5.311, "b": 9.578, "c": 6.242, "beta": 105.88}, "sites": [["K", "4g", 0, 0.1594, 0], ["Cu", "2c", 0, 0, 0.5], ["Pt", "4h", 0, 0.3341, 0.5], ["O", "4i", 0.2768, 0, 0.3424], ["O", "8j", 0.2237, 0.1771, 0.6692]], "relaxed_in": "r²SCAN", "before_relaxation": {"source": "a calculated one from the Alexandria database", "space_group": "C2/m", "cell": {"a": 5.403, "b": 9.748, "c": 6.289, "beta": 105.87}, "sites": [["K", "4g", 0, 0.1592, 0], ["Cu", "2c", 0, 0, 0.5], ["Pt", "4h", 0, 0.3341, 0.5], ["O", "4i", 0.2776, 0, 0.3439], ["O", "8j", 0.2232, 0.1777, 0.669]]}}, "values": {"formation_energy_eV_per_atom": -1.038, "energy_above_hull_meV_per_atom": 0, "cohesive_energy_eV_per_atom": 4.13, "band_gap_eV": 0.94, "gap_is_direct": false, "least_direct_gap_eV": 0.95, "density_g_per_cm3": 6.83, "volume_Å3_per_atom": 13.88, "magnetic_order": "antiferromagnetic", "kind_of_order_is_decided_in_this_method": false, "net_moment_μB_per_formula_unit": 0.0, "formation_energy_with_spin_orbit_eV_per_atom": -1.053, "band_gap_with_spin_orbit_eV": 0.93, "dimensions_of_bonding": 3, "is_polar": false, "nearest_neighbours_Å": {"Cu–O": 1.98, "Pt–O": 2.03, "K–O": 2.65}, "neighbours": {"K": "6 O (2 at 2.65, 2 at 2.69 and 2 at 2.71 Å)", "Cu": "6 O (2 at 1.98 and 4 at 2.17 Å) [CuO₆ octahedron, angles 77 to 103°]", "Pt": "6 O (4 at 2.03 and 2 at 2.06 Å) [PtO₆ octahedron, angles 79 to 101°]", "O1": "1 Cu at 1.98 Å, 2 Pt at 2.06 Å and 2 K at 2.71 Å", "O2": "2 Pt at 2.03 Å, 1 Cu at 2.17 Å and 2 K at 2.65 and 2.69 Å"}, "shortest_distances_of_other_pairs_Å": {"K–K": 3.05, "Cu–Pt": 3.09, "Pt–Pt": 3.11, "K–Cu": 3.47, "K–Pt": 3.5}, "lowest_mixture_of_other_formulas": [{"formula": "K2Pt3O7", "space_group": "Pnma", "share_of_atoms": 0.623, "formation_energy_eV_per_atom": -1.0, "structure_is_by_analogy": true}, {"formula": "KCuO2", "space_group": "Cmcm", "share_of_atoms": 0.156, "formation_energy_eV_per_atom": -1.161, "structure_is_from": "the Materials Project"}, {"formula": "K3Pt2O4", "space_group": "Cmcm", "share_of_atoms": 0.117, "formation_energy_eV_per_atom": -1.209, "structure_is_from": "the Materials Project"}, {"formula": "CuO", "space_group": "C2/c", "share_of_atoms": 0.104, "formation_energy_eV_per_atom": -0.771, "structure_is_from": "the Materials Project"}], "energy_above_that_mixture_meV_per_atom": -12}, "notes_on_the_results": {"notes": ["The lowest orders that were compared lie within 1 meV per magnetic atom of each other, so in this method the crystal would order only below about 10 K, if at all, unless other pairs of spins couple more strongly.", "Through its 6 O, Cu shares edges with 6 Pt. Through its 6 O, Pt shares edges with 3 Cu and 3 Pt. That count leaves out K.", "The relaxed crystal is itself among the listed phases, one from Alexandria.", "The magnetic order is undecided, since the lowest states are too close to rank with confidence.", "The gap depends on the order: in r²SCAN and on the same k-points, another state, with a net moment of 1.0 μB per formula unit, has a gap that is 0.11 eV narrower.", "Without a U, the gap in r²SCAN of a compound with moments on an open d shell can be several times too narrow."]}, "run_times": {"relaxation_and_ground_state": ["The learned potential PET-MAD, first guess at the structure, which DFT may not use (11 atoms): 13 s on 4 vCPUs (AMD EPYC).", "Our DFT code, r²SCAN single point, 5 runs (11 atoms): from 12 s (120 k-points, light settings) to 22 s (144 k-points, spin-polarised, light settings) on 4 vCPUs (Intel Xeon), summing to 90 s.", "Our DFT code, r²SCAN single point, 8 runs (spin-polarised): from 5 s (11 atoms, 288 k-points) to 26 s (22 atoms, 120 k-points) on 16 vCPUs, summing to 1.7 min.", "Our DFT code, r²SCAN relaxation (11 atoms, 108 k-points, spin-polarised, 6 steps): 6 s on 16 vCPUs (AMD EPYC).", "Our DFT code, r²SCAN single point with band energies, 3 runs (22 atoms, spin-polarised): from 7 s (48 k-points, bands at 16 k-points) to 55 s (120 k-points, bands at 250 k-points) on 16 vCPUs, summing to 92 s.", "Our DFT code, r²SCAN+SOC single point with band energies (22 atoms, 48 k-points, bands at 16 k-points): 49 s on 16 vCPUs (Intel Xeon).", "Together these used 73 vCPU-minutes."]}}